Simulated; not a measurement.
{"film": "amorphous Ga–Zn oxide (Ga:Zn = 2:1)", "defect": "one added H", "method": "Plane-wave PAW DFT in VASP 6.6.1, with the potentials In_d, Ga_d_GW, Zn, O and H, at 450 eV, in a periodic amorphous cell of about 72 metal atoms, made self-consistent at the one k-point (¼, ¼, ¼). Each run begins with a rough one in PBEsol, which in a charged cell gives a BRMIX warning, as it starts from neutral atoms. Every run is a single point at a structure that r²SCAN relaxed in our DFT code, in a cell that a learned potential had quenched. A defect's structure is a minimum from a search about one site. It needn't be the lowest there, nor its charge the stable one. The cell has one defect for about 100 O, and a uniform background cancels any charge. Its O are matched to the perfect film's by the least movement, which also names any vacant site, and a distance from the defect is from the nearest of that site and its H. r²SCAN and LAK are meta-GGAs, and HSE06 is a screened hybrid. A shift is a core electron's binding energy, as XPS sees it, less its element's mean in the perfect cell. An initial-state shift has no hole, and is that of the depth of r²SCAN's 1s level, for the metals too. A shift with the hole comes from the cost in total energy of taking an electron from one atom's O 1s, In 3d, Ga 2p or Zn 2p shell and out of the cell, while the valence electrons relax, without spin, and the atoms and the other core electrons are held. That cost less the 1s level's depth is set against its mean over eight O, or two atoms of that metal, drawn at random from the perfect cell, and the difference is added to the initial-state shift. A defect's cell is aligned with the perfect one on the levels of the half of the atoms that lie furthest from the defect. The atoms described are any hydroxyl's O, the nearest metal to any H on metal and, where electrons are trapped, the nearby metal or pair of metals whose spheres gain most s electrons in r²SCAN. Beside an H, those must also match the metals that hold the electrons in our DFT code. If that leaves no O or no metal, the most changed one is added, which is that within 4 Å whose 1s level the defect moves most, up or down. In, Ga and Zn count as bonded to O within 2.65, 2.35 and 2.5 Å, and to H within 2.45, 2.2 and 2.25, and H to O within 1.3.", "film's_making": "The film is modelled by 8 cubic, periodic and stoichiometric cells of 168 atoms, with no surface and no hydrogen of their own. A learned potential cooled each from a melt, at 10 K/ps from 1,900 to 700 K, at no pressure. r²SCAN relaxed the cells to zero pressure, though a cube keeps a shear stress of about 1 GPa, and aged them: it put a vacancy (neutral, and +2) or a proton at each O, or a hydride beside each metal atom, relaxed, undid that and relaxed again, and kept any form that was over 0.04 eV lower with no O–O or metal–metal bond. A wider search can still find lower ones. A sputtered or ALD film isn't made so, and its structure may differ.", "known_errors": "An initial-state shift can have the wrong sign beside a defect: in our first 450 or so defects, r²SCAN's hole added 0.4 to 1.0 eV at a hydroxyl, and took 0.3 to 1.0 eV from a metal with trapped electrons, 0.2 ± 0.1 from a hydride's metal and 0.1 ± 0.2 from an O beside a vacancy. Beside a charged defect that was alone, with no free carriers, the shifts would be roughly 0.2 eV higher for each positive charge and lower for each negative one, which can be 100% of them, and that isn't added. The few drawn atoms leave the zero of the shifts with a hole unsure by about 0.04 eV, or 8% of a shift of 0.5 eV. In five defects' cells, a cutoff of 600 eV or four k-points moved r²SCAN's shifts by at most 0.01 eV, or 2% of their mean size. Between gases, such shifts were within about 5% of those of PySCF with all electrons, though each metal had only two or three gases. No larger cell was tried, and no second code has repeated a film.", "lab_check": "Against hydroxyls' measured O 1s shifts in eight crystalline hydroxides and oxyhydroxides, r²SCAN's were 14% (0.16 eV) off on average, mostly too small, which passes our bar of 25%. LAK's and HSE06's were 12% off. In amorphous InGaZnO₄, ZnGa₂O₄ and ZnAl₂O₄, seven separations of O 1s from a metal's line, less the same in that metal's own oxide, were 92% (0.23 eV) off in r²SCAN, which misses that bar, though the sources themselves scatter by 0.1 to 0.3 eV. The shifts of metal–metal bonds in GaSe and InSe had the right sign and were 33% too small, but are too few for a test. No shift at a vacancy or a hydride was checked.", "series": "XPS shifts: added H atoms in amorphous Ga–Zn oxide (Ga:Zn = 2:1)", "cell": {"name": "cell 1, site 101", "atoms_with_no_defect": "Ga48 Zn24 O96", "side_Å": 12.83, "film's_density_g/cm³": 5.08}, "charge": "−1", "hydrogen_is": "H on metal", "atoms_within_4_Å_of_the_defect_or_described_below,_by_their_numbers_in_this_cell,_xyz_in_Å": "H 168: 0.00 0.00 0.00; Ga 10: -0.50 -0.97 1.12; Ga 24: -0.34 1.08 -1.80; O 82: 0.27 2.30 -0.58; O 119: -1.81 0.01 -1.93; O 167: 2.30 -1.23 -0.47; O 143: -1.04 0.19 2.50; O 101: -1.71 -2.11 0.32; O 163: 0.88 -2.03 1.71; Ga 36: 2.45 -0.78 1.31; O 142: 1.10 0.21 -2.67; O 105: 1.65 0.60 2.41; Zn 67: -2.97 -0.80 -0.53; Zn 52: 2.79 0.34 -1.53; O 138: -3.07 0.95 0.28; Ga 19: 0.45 2.07 2.45; Ga 14: -2.36 1.34 1.89; O 113: -1.15 2.78 1.85; Zn 59: -1.08 3.54 0.01; Zn 54: 1.77 3.41 -0.35; Ga 12: 1.00 -1.47 -3.48; O 126: 3.84 0.56 0.66; Ga 46: 2.47 -2.92 -1.10; O 85: -1.10 2.43 -2.96", "about_this_form": ["This form came from a search for H on metal, which usually isn't the lowest at this charge: in r²SCAN a hydroxyl beside a metal–metal bond is often lower.", "The film doesn't go back once this defect is undone, so its changes include a lasting rearrangement."], "atoms": [{"line": "O 1s of atom 138", "is": "the most changed O within 4 Å", "neighbours_(and_how_many_O_each_metal_has)": "Ga at 1.80 Å (4 O), Zn at 1.89 Å (4 O), Zn at 1.93 Å (4 O)", "from_the_defect_Å": 3.23, "in_the_perfect_film": "Ga at 1.82 Å (4 O), Zn at 1.90 Å (4 O), Zn at 1.93 Å (4 O)", "moved_from_there_Å": 0.39, "initial-state_shift_in_r²SCAN_eV": -0.83, "of_which_the_change_from_the_perfect_film_eV": -0.32, "shift_with_the_hole_eV": {"r²SCAN": -0.85, "LAK": -0.87, "HSE06": -0.89}}, {"line": "Ga 2p of atom 10", "is": "the nearest metal to an H on metal", "neighbours": "O at 1.83, 1.84 and 1.88 Å; H at 1.56 Å; nearest metal Ga at 2.96 Å", "from_the_defect_Å": 1.56, "in_the_perfect_film": "O at 1.83, 1.85, 1.86 and 1.90 Å; nearest metal Zn at 2.79 Å", "moved_from_there_Å": 1.24, "initial-state_shift_in_r²SCAN_eV": -0.26, "of_which_the_change_from_the_perfect_film_eV": -0.31, "shift_with_the_hole_eV": {"r²SCAN": -0.44, "LAK": -0.44, "HSE06": -0.47}}], "other_atoms_within_4_Å": {"columns": "the atom (and its neighbours), its distance from the defect in Å, its initial-state shift in r²SCAN, and the change in that from the perfect film, in eV", "rows": ["Ga 24 (4 O and 1 H, was 4 O) 2.13 -0.20 -0.03", "O 82 (GaZn2) 2.38 -0.37 -0.20", "O 119 (GaZn2) 2.65 -0.74 -0.30", "O 167 (Ga2Zn) 2.65 -0.04 0.00", "O 143 (Ga2Zn, was Ga3Zn) 2.71 -0.07 -0.08", "O 101 (Ga2Zn) 2.74 -0.21 -0.21", "O 163 (Ga3) 2.80 -0.18 -0.25", "Ga 36 (5 O) 2.89 -0.11 0.09", "O 142 (Ga2Zn) 2.89 0.34 -0.08", "O 105 (Ga2Zn2) 2.98 -0.06 -0.16", "Zn 67 (4 O) 3.12 -0.24 -0.01", "Zn 52 (5 O) 3.20 0.60 0.18", "Ga 19 (4 O, was 5 O) 3.24 0.12 0.01", "Ga 14 (4 O) 3.31 -0.65 -0.20", "O 113 (Ga2Zn) 3.53 -0.41 0.09", "Zn 59 (4 O) 3.70 -0.37 -0.08", "Zn 54 (4 O) 3.86 0.46 -0.01", "Ga 12 (4 O) 3.91 0.26 0.06", "O 126 (Ga2Zn2) 3.94 -0.08 0.06", "Ga 46 (4 O) 3.98 0.10 0.03", "O 85 (Ga3) 3.99 0.09 -0.21"]}, "initial-state_shifts_in_r²SCAN_of_the_cell's_96_O": {"mean_change_from_the_perfect_film_of_the_12_within_4_Å_eV": -0.14, "greatest_eV": {"here": 1.2, "at_the_same_sites_in_the_perfect_film": 0.99}, "number_over_+0.8_eV": {"here": 4, "at_the_same_sites_in_the_perfect_film": 5}}, "rough_addition_to_the_shifts_beside_the_defect_if_it_were_alone,_with_no_background_or_free_carriers,_as_a_point_charge_in_the_film's_calculated_static_permittivity_eV": -0.25, "mean_seconds_for_one_hole_on_16_vCPUs,_with_the_last_two_starting_from_r²SCAN's_orbitals": {"the start in PBEsol": 221, "r²SCAN": 260, "LAK": 262, "HSE06": 2342}, "run_times": ["r²SCAN ground state, with core levels and field gradients, in VASP, 2 runs (168 to 169 atoms): 550 to 571 s each on 16 vCPUs (AMD EPYC, Intel Xeon).", "single points with a core hole in r²SCAN, then LAK, then HSE06, in VASP, 2 runs (169 atoms): 2,890 to 3,282 s each on 16 vCPUs (AMD EPYC, Intel Xeon).", "LAK ground state, with core levels and field gradients, in VASP (169 atoms): 758 s on 16 vCPUs (AMD EPYC).", "HSE06 ground state, with core levels and field gradients, in VASP (169 atoms): 4,064 s on 16 vCPUs (Intel Xeon)."]}